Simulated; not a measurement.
{"formula": "TaV3Se8", "space_group": "P-6m2", "property": "magnetocrystalline anisotropy and orbital moments", "method": {"name": "r²SCAN with spin–orbit coupling, in the projected form, by second variation, summed by tetrahedra", "program": "dft", "known_error": "On 20 ferromagnetic metals in our tests, given their measured structures and orders, it had the measured easy direction for 16 and the anisotropy constant within a factor of two for 10, but another order can reverse its sign. r²SCAN has no unique form for spins that can tilt. On 60 random magnets with small cells, in the DFT code but with smearing, older PAW data and coarser k-meshes, the spin–orbit part in its multicollinear form, which we trust less, differed from the projected form's by a median of 21%, and had the other sign for 6. In the projected form, second variation came within 10% of self-consistent runs for 56 of the 58 of those that had both."}, "notes": ["With so heavy an element, second variation can be a third off a self-consistent result.", "The anisotropy is for 0 K, and includes the dipolar energy. We haven't tested the orbital moments against measurements.", "The remaining notes are on the crystal's structure and ground state.", "Without a U, r²SCAN+rVV10 can turn an insulating sulfide or selenide with moments into a metal, as r²SCAN did GaV₄S₈ in our tests, though most such metals had no gap in HSE06 either.", "r²SCAN+rVV10 can give a metal moments that are too large, or that the real one lacks, and can choose the wrong order."], "caution": "The crystal's structure or ground state is in some doubt; see the notes after the results.", "structure": {"cell": {"a": 3.374, "c": 25.527}, "sites": [["Ta", "1a", 0, 0, 0], ["V", "1d", "1/3", "2/3", 0.5], ["V", "2h", "1/3", "2/3", 0.2522], ["Se", "2g", 0, 0, 0.4384], ["Se", "2h", "1/3", "2/3", 0.0663], ["Se", "2i", "2/3", "1/3", 0.1905], ["Se", "2i", "2/3", "1/3", 0.3136]], "relaxed_in": "r²SCAN+rVV10", "starting_structure": "a calculated one, made by putting other elements into a structure from the Materials Project or the Crystallography Open Database and relaxing it with the learned potential PET-OMat"}, "values": {"anisotropy_constant_MJ_per_m3": -4.15, "anisotropy_energy_meV_per_magnetic_atom": -1.6, "easy_plane_at_right_angles_to": "c", "direction_is_clear_of_the_k_point_error": true, "spin_magnetisation_T": 0.08, "orbital_moments_μB": {"spins along c": {"Ta": -0.035, "V1": -0.011, "V2": -0.011, "Se1": 0.004, "Se2": 0.001, "Se3": 0.004, "Se4": 0.003}, "spins along a": {"Ta": -0.008, "V1": 0.005, "V2": 0.003, "Se1": 0.005, "Se2": 0.004, "Se3": 0.006, "Se4": 0.005}}}, "ground_state": {"method": "r²SCAN+rVV10", "program": "dft", "energy_above_hull_meV_per_atom": 29, "magnetic_order": "ferrimagnetic", "kind_of_order_is_decided_in_this_method": false}, "notes_on_the_results": {"notes": ["In the calculated order, spins are parallel out to 5.84 Å, and opposed in all of the V1–V2 pairs at 6.33 Å and in none of the Ta–V2 pairs at 6.73 Å. An element's sites are numbered as they come in the structure. The real crystal's pattern can be another.", "Spin–orbit coupling is added to the collinear state by second variation. In r²SCAN the spin moments within atomic spheres are Ta 0.36, V1 −1.08, V2 1.08, Se1 0.10, Se3 −0.10, Se4 −0.10 μB. The magnetic atoms are taken to be those of Ta, V1 and V2.", "The spins lie in the plane at right angles to c. Along c they cost 1.63 meV per magnetic atom more, so K = −4.15 MJ/m³, to within about 0.17 from the k-points and how they are summed.", "In meV per magnetic atom, the energy along a less that along c is made of −1.58 from spin–orbit coupling in second variation with smearing, −0.04 from removing the smearing and −0.01 from the dipolar fields between the atoms (without a sample's shape). Half the change in each element's spin–orbit energy is Ta −1.07, V −0.08, Se −0.32. That splits what two elements cause together equally between them, and would add up to the first part if second order were exact.", "Orbital moments are means over a site's atoms, projected on orthogonalised (Löwdin) atomic orbitals, in second variation, and positive where parallel to the atom's spin.", "The anisotropy field 2|K|/M would be 128.8 T, but no field, magnetic hardness or energy product is given as a value where μ₀M is under 0.2 T.", "The dipolar part is summed over the spin density of the run without spin–orbit coupling. It leaves out each atom's field on itself, taking an atom to be all the points that lie nearest to it.", "In its projected form, r²SCAN sees the spin density only along the direction that is being tested, so a tilt of the spins away from that direction has no exchange field.", "The finest k-mesh has 6,534 points. The directions' energies are summed on it by tetrahedra, which have no smearing but converge more slowly with the k-mesh. The density, the spin and orbital moments and the elements' shares have a Gaussian smearing of 0.1 eV. The PAW data and the cutoff, of 495 eV, are the defaults of the DFT code.", "The remaining notes are on the crystal's structure and ground state.", "Another structure of this formula, one from Alexandria in space group R-3m, lies 12 meV per atom below the crystal.", "The magnetic order is undecided, since the lowest states are too close to rank with confidence."]}, "run_times": {"this_property": ["r²SCAN single point (12 atoms, 242 k-points, spin-polarised): 61 s on 8 vCPUs (Intel Xeon).", "NumPy and SciPy, dipolar sum over the spin density: 6 s on 8 vCPUs (Intel Xeon).", "r²SCAN single point with force-theorem magnetic anisotropy, continued from the converged state, 3 runs (12 atoms, 242 k-points, spin-polarised): from 1.7 min to 8.1 min (6,534-point k-mesh for the non-self-consistent bands) on 8 vCPUs (Intel Xeon), summing to 16 min.", "Together these used 2.3 vCPU-hours."]}}